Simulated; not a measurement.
{"formula": "VPt9Al2", "space_group": "P4/mmm", "property": "electric field gradients and quadrupole couplings", "method": {"name": "r²SCAN", "program": "dft", "known_error": "These runs use the DFT code's usual PAW data, as the ground state did."}, "notes": ["The gradients are for atoms at rest. Vzz is the tensor's principal value of largest size. A coupling is the size of eQVzz/h, for the isotope's tabulated quadrupole moment Q (Stone, IAEA, INDC(NDS)-0833, 2021). A site's number counts its element's sites in the structure's order.", "Spin–orbit coupling is left out, which can move the gradients at and beside Pt. In our tests it moved some heavy elements' by next to nothing, and Bi's in Bi₂Se₃ by over half.", "The gradients are those of the magnetic state, whose order, uneven filling of the orbitals or slight distortion can give a site a gradient or an asymmetry that the structure's symmetry forbids. Where it makes a site's atoms differ, the largest is given. An NQR line leaves out the hyperfine field of that order, which would split it.", "The remaining notes are on the crystal's structure and ground state.", "A non-collinear magnetic order, of which none was calculated, may be lower.", "r²SCAN can give a metal moments that are too large, or that the real one lacks, and can choose the wrong order."], "caution": "Some of these results are doubtful; see the notes after them.", "structure": {"cell": {"a": 3.89, "c": 11.676}, "sites": [["V", "1a", 0, 0, 0], ["Pt", "1c", 0.5, 0.5, 0], ["Pt", "2e", 0, 0.5, 0.5], ["Pt", "2h", 0.5, 0.5, 0.3328], ["Pt", "4i", 0, 0.5, 0.1649], ["Al", "2g", 0, 0, 0.3364]], "relaxed_in": "r²SCAN", "starting_structure": "a calculated one, made by putting other elements into a structure from the Materials Project or the Crystallography Open Database and relaxing it with the learned potential PET-OMat"}, "values": {"sites": {"V": {"Vzz_1e21_V_per_m2": -2.65, "asymmetry": 0.0, "isotope": "51V", "quadrupole_coupling_size_MHz": 3.34, "highest_NQR_line_MHz": 0.715}, "Pt1": {"Vzz_1e21_V_per_m2": -8.01, "asymmetry": 0.0, "Vzz_axis": "along c"}, "Pt2": {"Vzz_1e21_V_per_m2": -12.8, "asymmetry": 0.21, "Vzz_axis": "at right angles to c"}, "Pt3": {"Vzz_1e21_V_per_m2": -10.5, "asymmetry": 0.0, "Vzz_axis": "along c"}, "Pt4": {"Vzz_1e21_V_per_m2": -8.72, "asymmetry": 0.03, "Vzz_axis": "at right angles to c"}, "Al": {"Vzz_1e21_V_per_m2": 0.04}}}, "ground_state": {"method": "r²SCAN", "program": "dft", "energy_above_hull_meV_per_atom": 0, "magnetic_order": "ferromagnetic", "kind_of_order_is_decided_in_this_method": false}, "notes_on_the_results": {"notes": ["By Löwdin's projections in the DFT code, Pt2's d orbitals hold 8.98 electrons, and dxy + dx²−y² − (dxz + dyz)/2 − dz² is +0.05, with z along the axis of Vzz; Pt3's d orbitals hold 8.98 electrons, and dxy + dx²−y² − (dxz + dyz)/2 − dz² is +0.06, with z along the axis of Vzz; Pt4's d orbitals hold 8.95 electrons, and dxy + dx²−y² − (dxz + dyz)/2 − dz² is +0.04, with z along the axis of Vzz. These counts move charge from anions to cations, so they compare only between sites with like neighbours, and to about 0.03 electron. A positive imbalance makes Vzz more positive, but uneven p orbitals, which aren't counted, often outweigh it.", "The gradient at Pt1, Pt2, Pt3 and Pt4 is what is left of large parts that cancel.", "At V and Al, a coarser mesh of k-points may change the gradient by up to a quarter, or by 0.04 × 10²¹ V/m² where it is small.", "We haven't compared a gradient at Pt1, Pt2, Pt3 and Pt4 with measurement, so the known error doesn't cover it.", "At Al the asymmetry comes out as 0.00, and 27Al's coupling and highest NQR line as 0.133 and 0.04 MHz. Only Vzz is given as a value, and it shows only that the gradient is near zero, since in a metal so small a one may be mostly the k-mesh's noise.", "The remaining notes are on the crystal's structure and ground state.", "The magnetic order is undecided, since the lowest states are too close to rank with confidence."]}, "run_times": {"this_property": ["r²SCAN single point with electric field gradients (12 atoms, 1,024 k-points, spin-polarised): 7.7 min on 4 vCPUs (Intel Xeon).", "r²SCAN single point with electric field gradients on a coarser k-mesh as a check (12 atoms, 486 k-points, spin-polarised): 3.5 min on 4 vCPUs (Intel Xeon).", "r²SCAN single point, 2 runs (12 atoms, 1,024 k-points, spin-polarised): 58 to 92 s each on 16 vCPUs (AMD EPYC).", "Together these used 85 vCPU-minutes."]}}